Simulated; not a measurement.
{"formula": "Zn5Se4S", "space_group": "R3m", "property": "point defect", "of": {"defect": "S on Se's site", "site": ["Se", "3a", 0, 0, 0.9495]}, "method": {"name": "HSE06 supercell at one k-point, with the atoms held where r²SCAN left them after a search in PBEsol, and corrected for its size", "program": "VASP 6.6.1, with our DFT code for the band gap and the permittivities, and pydefect 0.10.1 for the correction", "known_error": "This sort of defect wasn't checked systematically, but donors' levels deeper than 0.1 eV were 0.3 eV from measured ones on average, and anion vacancies' 0.5 eV."}, "notes": ["VASP then ran HSE06 on one of the defect's structures and on the perfect cell, with the atoms held. Those are the states that were stable in r²SCAN or might become so, and the hybrid hasn't tested any other charge. The valence-band top is the perfect cell's highest level, moved by r²SCAN's step from its k-point to the true top, and the gap of 2.5 eV is HSE06's by our DFT code.", "An electron that might trap itself beside it wasn't sought. Only the nearest neighbours are listed, so longer bonds may be left out.", "The remaining notes are on the crystal's structure and ground state.", "The gap in r²SCAN is typically 20 to 30% too narrow, by our tests."], "caution": "Some of these results are doubtful; see the notes after them.", "values": {"host_band_gap_eV": 2.45, "stable_charges": [0], "transition_levels": []}, "structure": {"cell": {"a": 3.967, "c": 48.6}, "sites": [["Zn", "3a", 0, 0, 0], ["Zn", "3a", 0, 0, 0.1978], ["Zn", "3a", 0, 0, 0.3956], ["Zn", "3a", 0, 0, 0.5988], ["Zn", "3a", 0, 0, 0.7968], ["Se", "3a", 0, 0, 0.1474], ["Se", "3a", 0, 0, 0.5484], ["Se", "3a", 0, 0, 0.7464], ["Se", "3a", 0, 0, 0.9495], ["S", "3a", 0, 0, 0.3476]], "relaxed_in": "r²SCAN", "starting_structure": "a calculated one from the Materials Project"}, "ground_state": {"method": "r²SCAN", "program": "our DFT code", "energy_above_hull_meV_per_atom": 8, "magnetic_order": "none"}, "repeats": [{"of": "the study of a defect in HSE06", "report": ["Our DFT code repeated one HSE06 run for each charge that counts, on the structure that was picked from VASP's runs, with its own PAW files. Counting from the valence-band top, it has no level in the gap. VASP's values are in brackets. The gap, the step from the supercell's k-point to the true valence-band top and the permittivity weren't repeated. Our DFT code's orbitals weren't examined, so VASP's runs decide which states count.", "VASP finds no donor level, and the states that our DFT code repeated give none. VASP finds no acceptor level, and the states that our DFT code repeated give none."], "run_times": {"this_calculation": ["Our DFT code, HSE06 single point, 2 runs (70 atoms, 1 k-point): 2.0 to 2.1 min each on 16 vCPUs (AMD EPYC).", "Our DFT code, r²SCAN single point with band energies (10 atoms, 100 k-points, bands at 26 k-points): 17 s on 4 vCPUs (AMD EPYC).", "Together these used 68 vCPU-minutes."]}}], "notes_on_the_results": {"notes": ["Charges from +2 to −2 were calculated, in a supercell of 70 atoms whose images lie 10.5 Å apart. There, at one mean-value k-point, away from Γ, VASP relaxed 17 defect structures with PBEsol, and then, with r²SCAN, the best at each charge that the defect held. A relaxation stops, often at its first step in the second functional, once it is predicted to gain under 4 meV more in the first or 8 meV in the second, and that gain is counted. One that runs out of steps may have up to 50 meV left. The size correction (after Kumagai and Oba) uses a static permittivity of 9.3 to 9.4 by axis. Of three sites it is on the one that is lowest at a charge of 0, by 0.00 and 0.00 eV in PBEsol. Its other charges were started only there, and on another site its levels may differ. Of the four sites that Se has, only three were calculated.", "The defect is neutral at every Fermi level, with no level found in the gap. No positive state was found to be stable in the gap. No negative state was found to be stable in the gap.", "Counting from the valence-band top, the study from r²SCAN's energies, in the same gap, has no level in the gap.", "At a charge of 0, it has 4 Zn at 2.35 Å, where Se had 4 Zn at 2.44 Å.", "HSE06 often makes so wide a gap too narrow, by a few tenths of an eV or, in the widest, by over 2 eV, so levels may lie further from one edge or both than is given, and one just inside the true gap may be missed."]}, "run_times": {"this_property": ["Our DFT code, r²SCAN single point (10 atoms, 49 k-points): 9 s on 4 vCPUs (AMD EPYC).", "Our DFT code, HSE06 single point (10 atoms, 49 k-points): 25 s on 16 vCPUs (AMD EPYC).", "Our DFT code, r²SCAN single point with band energies (10 atoms, 100 k-points, bands at 4 k-points): 13 s on 4 vCPUs (AMD EPYC).", "Our DFT code, r²SCAN DFPT Γ-point phonons, permittivity and Born charges with their ground state (10 atoms, 100 k-points, further k-points of its own for the field's response): 76 s on 16 vCPUs (AMD EPYC).", "pydefect, finite-size charge corrections, 16 runs: 2 s each on 4 vCPUs (AMD EPYC), summing to 32 s.", "Its runs, timed or not, include those on the perfect crystal, and the semilocal search for the defect's structures."]}}